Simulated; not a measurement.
{"formula": "FeNi5Ir2", "space_group": "Pbam", "property": "magnetic ground state among collinear orders", "method": {"name": "r²SCAN", "program": "dft", "known_error": "On metals of V to Ni other than oxides and halides in our tests, it told rightly whether a magnet has a net moment or is an antiferromagnet in 82 of 96, made strong magnets' net moments 14% too large on average, and gave moments to 13 of 22 that have no magnetic order. Its competing phases and elements may have used any of our builds. Put on one zero, their energies agreed within 0.13 meV per atom in nine of ten, but about one magnetic run in fifty ended in another state."}, "notes": ["The moments are spins alone, and a site's is that within a sphere whose radius is about 0.4 of its atom's shortest bond.", "A label such as Ni1 counts that element's sites, in the structure's order.", "The values with spin–orbit coupling rest on a further run, with no atom moved and the spins started along c. All the others leave it out.", "Moments that are too large can reverse the polarisation's sign, as they do in iron.", "r²SCAN puts the magnetic metals Cr, Fe and Co too low in energy beside many of their compounds, so one that has been made can seem unstable, most of all where that element is among its competing phases.", "In our tests r²SCAN made most magnetic metals' net moments too large, a few by over half. A weak moment can be several times too large, and even a large one may not be real."], "caution": "Some of these results are doubtful; see the notes after them.", "values": {"magnetic_order": "ferromagnetic", "kind_of_order_is_decided_in_this_method": true, "net_moment_μB_per_formula_unit": 8.3, "magnetisation_T": 1.02, "site_moments_μB": {"Fe": 3.16, "Ni1": 0.84, "Ni2": 0.86, "Ni3": 0.85, "Ir": 0.62}, "spin_polarisation_at_fermi_level_percent": -38, "with_spin_orbit": {"sizes_of_spin_moments_μB": {"Fe": 3.15, "Ni": 0.83, "Ir": 0.61}, "net_spin_moment_μB_per_formula_unit": 8.19}, "without_it_on_the_same_k_points": {"sizes_of_spin_moments_μB": {"Fe": 3.16, "Ni": 0.86, "Ir": 0.64}, "net_spin_moment_μB_per_formula_unit": 8.36}, "list_of_orders": [{"order": "parallel spins", "energy_meV_per_magnetic_atom": 0}, {"order": "spins opposed in none of the Fe–Fe pairs at 3.58 Å, none at 5.13 Å and half at 5.75 Å", "energy_meV_per_magnetic_atom": 23}, {"order": "spins opposed in half of the Fe–Fe pairs at 3.58 Å, none at 5.13 Å and none at 5.75 Å", "energy_meV_per_magnetic_atom": 33}, {"order": "spins opposed in none of the Fe–Fe pairs at 3.58 Å, none at 5.13 Å and all at 5.75 Å", "energy_meV_per_magnetic_atom": 38}, {"order": "spins opposed in all of the Fe–Fe pairs at 3.58 Å, none at 5.13 Å and none at 5.75 Å", "energy_meV_per_magnetic_atom": 54}]}, "structure": {"cell": {"a": 5.128, "b": 10.284, "c": 3.58}, "sites": [["Fe", "2a", 0, 0, 0], ["Ni", "2c", 0, 0.5, 0], ["Ni", "4g", 0.0095, 0.2478, 0], ["Ni", "4h", 0.2425, 0.6256, 0.5], ["Ir", "4h", 0.2461, 0.8741, 0.5]], "relaxed_in": "r²SCAN", "starting_structure": "a calculated one from the Alexandria database"}, "ground_state": {"method": "r²SCAN", "program": "dft", "energy_above_hull_meV_per_atom": 50}, "notes_on_the_results": {"notes": ["By their coarse meshes of k-points, the list's energies can be several meV off.", "The polarisation is averaged over about 0.1 eV, and is negative since it favours the minority spin.", "This is the lowest state found from 11 collinear starts. The list's distances and energies, per Fe or Ni atom, are from rougher runs with fewer k-points, on the structure relaxed from parallel spins. With the two compared states relaxed and with the full k-points, the best other state of short period (spins opposed in none of the pairs at 3.58 Å, none at 5.13 Å and all at 5.75 Å) lies 37 meV per Fe or Ni atom higher. An order that turns over less often, as with two layers up and two down, or unevenly, as with one spin in four, lies closer to parallel spins, at +23 meV per Fe or Ni atom in the rougher runs, but isn't counted as the best other state. At least one more order whose period is longer than the shortest in its direction lies closer too, and isn't counted either. The list leaves out further states, from +47 up."]}}